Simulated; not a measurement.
{"formula": "MnBr2Cl2", "space_group": "C2/c", "property": "band gap", "method": {"name": "HSE06, without phonons or spin–orbit coupling", "program": "dft", "known_error": "In our tests on 44 magnetic insulators of 3d metals, HSE06 missed the measured gap, mostly an edge of absorption, by 0.7 eV on average, and was usually too wide."}, "notes": ["HSE06 can hold up moments and open a false gap in a compound that is really a metal, as many with one d electron or a mixed valence are.", "Coordinates of k are in the reciprocal axes of the conventional cell.", "The remaining notes are on the crystal's structure and ground state.", "r²SCAN+U+rVV10 can choose the wrong magnetic order, or give one to a crystal that really has none."], "caution": "The crystal's structure or ground state is in some doubt; see the notes after the results.", "values": {"band_gap_eV": 0.96, "gap_type": "indirect", "valence_top_at": "zone-boundary point k = (0, 0, 0.5)", "conduction_bottom_at": "zone-boundary point k = (1, 0, −0.5)", "least_direct_gap_eV": 0.99, "least_direct_gap_at": "zone-boundary point k = (0, 0, 0.5)", "sizes_of_the_largest_moments_within_atomic_spheres_μB": {"Mn": 3.77, "Br": 0.1}}, "structure": {"cell": {"a": 10.293, "b": 8.936, "c": 6.47, "beta": 102.29}, "sites": [["Mn", "4e", 0, 0.0839, 0.25], ["Br", "8f", 0.1264, 0.3085, 0.3903], ["Cl", "8f", 0.1366, 0.0861, 0.9479]], "relaxed_in": "r²SCAN+U+rVV10 (U = 1.7 eV on Mn)", "starting_structure": "a calculated one, made by putting other elements into a structure from the Materials Project or the Crystallography Open Database and relaxing it with the learned potential PET-OMat"}, "ground_state": {"method": "r²SCAN+U+rVV10", "program": "dft", "energy_above_hull_meV_per_atom": 152, "band_gap_eV": 0.3, "magnetic_order": "antiferromagnetic"}, "notes_on_the_results": {"notes": ["The remaining notes are on the crystal's structure and ground state.", "The crystal's relaxation moved far from the starting structure.", "The crystal's strongest bonds, judged by their lengths, formed chains before its relaxation, and now form a three-dimensional network."]}, "run_times": {"this_property": ["HSE06 single point with band energies, 3 runs (10 atoms, 30 k-points, spin-polarised): from 28 s to 70 s (both of those: bands at 8 k-points) on 16 vCPUs, summing to 2.1 min.", "PBEsol+U single point, 2 runs (10 atoms, 12 k-points, spin-polarised): 10 s each on 4 vCPUs (Intel Xeon).", "PBEsol+U search for the lowest filling of the orbitals (10 atoms, 12 k-points, spin-polarised, light settings): 13 s on 4 vCPUs (Intel Xeon).", "Together these used 37 vCPU-minutes."]}}